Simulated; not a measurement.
{"formula": "BaCu2Sb2Se6", "space_group": "P-1", "property": "spin–orbit splittings at the band edges", "method": {"name": "r²SCAN with spin–orbit coupling", "program": "dft", "known_error": "In our tests on 11 semiconductors with no atom heavier than tellurium, r²SCAN's split-off energies were typically 5% under the measured ones (in Carrier and Wei, arXiv:cond-mat/0403409), while its gaps are usually too narrow, and its spin splittings have had only one test against measurement (Sakano et al., arXiv:1205.3005)."}, "notes": ["The bands, and so the gap, were made self-consistent with spin–orbit coupling, with no atom moved.", "The crystal has an inversion, which with time reversal keeps every level twofold, so no band's spins are split.", "Coordinates of k are in the reciprocal axes of the conventional cell.", "The remaining notes are on the crystal's structure and ground state.", "r²SCAN+rVV10 puts Cu's and Ag's filled d levels too high, so such a compound's gap is typically 0.6 to 1.1 eV too narrow, and can close."], "structure": {"cell": {"a": 6.063, "b": 7.335, "c": 8.585, "alpha": 77.52, "beta": 72.88, "gamma": 65.78}, "sites": [["Ba", "1a", 0, 0, 0], ["Cu", "2i", 0.4327, 0.1988, 0.6727], ["Sb", "2i", 0.1229, 0.2144, 0.4545], ["Se", "2i", -0.0046, 0.3812, 0.7242], ["Se", "2i", 0.2823, 0.8043, 0.5903], ["Se", "2i", 0.4087, 0.0748, 0.1321]], "relaxed_in": "r²SCAN+rVV10", "starting_structure": "a calculated one from the Alexandria database"}, "values": {"r²SCAN_gap_without_the_coupling_eV": 0.49, "r²SCAN_gap_with_the_coupling_eV": 0.47, "valence_top_at": "near k = (0.34, 0.01, 0.2)", "conduction_bottom_at": "near k = (0.52, 0.27, 0.52)", "valence_spin_splitting_meV": 0, "valence_spin_splitting_coefficient_α_eV_Å": 0, "conduction_spin_splitting_meV": 0, "conduction_spin_splitting_coefficient_α_eV_Å": 0}, "ground_state": {"method": "r²SCAN+rVV10", "program": "dft", "energy_above_hull_meV_per_atom": 150, "magnetic_order": "none"}, "notes_on_the_results": {"notes": ["Without the coupling, neither edge is a threefold level that lies clear of the other bands, so no split-off energy is given."]}, "run_times": {"this_property": ["r²SCAN single point (11 atoms, 36 k-points): 19 s on 4 vCPUs (AMD EPYC).", "r²SCAN single point (11 atoms, 120 k-points): 12 s on 16 vCPUs (AMD EPYC).", "r²SCAN single point with band energies, 3 runs (11 atoms, 75 k-points): from 12 s (bands at 30 k-points) to 23 s (bands at 239 k-points) on 16 vCPUs (AMD EPYC), summing to 52 s.", "r²SCAN+SOC single point with band energies (11 atoms, 60 k-points, with a search for the band edges over many further k-points): 32 s on 16 vCPUs (AMD EPYC).", "Together these used 27 vCPU-minutes."]}}